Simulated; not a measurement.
{"formula": "BaAl4S7", "space_group": "Pmn2_1", "property": "point defect", "of": {"defect": "Si on Al's site", "site": ["Al", "4b", 0.1194, 0.6711, 0.4009]}, "method": {"name": "r²SCAN supercell at one k-point, searched from several starting structures in PBEsol, corrected for its size, and set against HSE06's band edges", "program": "VASP 6.6.1, with our DFT code for the band edges and the permittivity, and pydefect 0.10.1 for the correction", "known_error": "Twenty donors' levels were 0.15 eV from measured ones on average, but the seven deeper than 0.1 eV were 0.4 off and the worst 1.4; formation energies were 0.5 eV off for Schottky and Frenkel pairs, nearly all in halides, and a like calculation of neutral oxygen vacancies was 0.8 eV off."}, "notes": ["Charges from +1 to −1 were calculated, in a supercell of 96 atoms whose images lie 12.5 Å apart. There, at one mean-value k-point, away from Γ, VASP relaxed twelve defect structures with PBEsol, and then, with r²SCAN, the best at each charge that the defect held. A relaxation stops, often at its first step in the second functional, once it is predicted to gain under 4 meV more in the first or 8 meV in the second, and that gain is counted. One that runs out of steps may have up to 50 meV left. The size correction (after Kumagai and Oba) uses a static permittivity of 11.4 to 14.5 by axis. Of two sites it is on the one that is lowest at a charge of +1, by 0.23 eV in PBEsol. Its other charges were started only there, and on another site its levels may differ.", "The remaining notes are on the crystal's structure and ground state.", "The gap in r²SCAN is typically 20 to 30% too narrow, by our tests."], "caution": "Some of these results are doubtful; see the notes after them.", "structure": {"cell": {"a": 14.908, "b": 6.253, "c": 5.924}, "sites": [["Ba", "2a", 0, 0.1566, 0], ["Al", "4b", 0.1194, 0.6711, 0.4009], ["Al", "4b", 0.2479, 0.1848, 0.4179], ["S", "2a", 0, 0.856, 0.5152], ["S", "4b", 0.1168, 0.3283, 0.5058], ["S", "4b", 0.1193, 0.6939, 0.0232], ["S", "4b", 0.2511, 0.1672, 0.0286]], "relaxed_in": "r²SCAN", "starting_structure": "a measured one from the Crystallography Open Database"}, "values": {"host_band_gap_eV": 4.15, "stable_charges": [1, 0, -1], "transition_levels": [{"charges": "+1/0", "above_valence_band_eV": 2.97, "below_conduction_band_eV": 1.18, "kind": "electron localised at the defect"}, {"charges": "0/-1", "above_valence_band_eV": null, "below_conduction_band_eV": null}], "formation_energy_with_fermi_level_at_valence_band_top_eV": {"+1": -1.75, "0": 1.22, "-1": 4.64}, "formation_energy_with_fermi_level_in_mid_gap_eV": 0.32, "growth_for_these_energies": {"favours_the_defect": "most", "chemical_potentials_from_elements_at_0_K_eV": {"Si": 0.0, "Al": -1.4}, "in_equilibrium_with": ["elemental Si", "solid SiS₂ from the Materials Project", "solid BaAl₂SiS₆ (structure by analogy)"]}, "unpaired_electrons": {"+1": 0, "0": 1, "-1": 0}, "capture_of_a_carrier": {"charge_before": 0, "captures": "hole", "zero_phonon_line_eV": 2.97, "relaxation_energy_eV": 1.46, "mean_phonon_energy_meV": 29, "huang_rhys_factor": 50.3, "classical_barrier_to_nonradiative_capture_eV": 0.39, "emission_peak_if_radiative_eV": 1.51, "emission_width_at_300_K_eV": 0.68}}, "ground_state": {"method": "r²SCAN", "program": "our DFT code", "energy_above_hull_meV_per_atom": 0, "magnetic_order": "none"}, "notes_on_the_results": {"notes": ["Aligned by the mean electrostatic potential, HSE06's valence-band top lies 0.46 eV below r²SCAN's, and its conduction-band bottom 0.11 eV above r²SCAN's, whose gap is 3.58 eV with the supercell's settings. Unless it is said below, a deep level stays put while those edges move, so its depth changes by that edge's shift.", "At the level (+1/0) the electron is localised on and around one Si (one with 4 S neighbours). Its energy is taken from the orbital that it fills, in the distorted cell with that orbital empty, since r²SCAN would spread it out, and moves with the conduction-band bottom from r²SCAN to HSE06. The level (0/−1) isn't settled, since if the localised electron comes out too deep, it comes out too near the conduction band. The crossing (+1/−1) doesn't depend on that, and lies 3.19 eV above the valence-band top.", "At a charge of +1, it has 4 S at 2.11 to 2.18 Å, where Al had 4 S at 2.23 to 2.31 Å. At a charge of −1, it has 3 S at 2.26 to 2.34 Å, where Al had 4 S at 2.23 to 2.31 Å (of which 1 S is now 3.03 Å away), and lies 0.3 Å off the site, and one S atom has moved 0.9 Å away from the defect's site. At a charge of 0 the defect has the localised electron. 39% of its orbital is on one Si, with 48% in all on four S nearby. The Si's 4 bonds to S, of 2.11 to 2.18 Å, lengthen by between 0.05 and 0.51 Å.", "At a charge of 0 the defect can capture a hole from the valence-band top, which frees 2.97 eV. The atoms then move, by 6.3 amu^½ Å in mass-weighted distance, and give 1.46 eV to phonons, so the emission peaks at 1.51 eV. Of that relaxation, 0.22 eV is the correction for the cell's size, mostly for the ions' polarisation beyond it. The motion and its forces are only those within the cell. By the forces that set off that motion, the phonons' mean energy is 29 meV, and so the Huang–Rhys factor is 50. That makes the band 0.48 eV wide at half its height in the cold, and 0.68 eV at 300 K. The two states' parabolas cross 0.39 eV up, which is the classical barrier to capture without light. Any error in HSE06's gap passes into these energies. Stiff modes rule the phonons' mean energy, so the Huang–Rhys factor is a lower bound. The hole is taken from its band's edge, though by this method it first traps itself in this crystal, by 0.49 eV, which would lower the zero-phonon line by as much. In our tests in GaN, this method's emission peaks were 0.15 to 0.9 eV too low.", "Whether the perfect crystal traps an electron as deeply isn't known.", "These numbers aren't settled, and are only for information. Counted from the valence-band top, the runs put the level (0/−1) at 3.42 eV.", "With the Fermi level less than 1.75 eV above the valence-band top its energy is below zero, so it would form until it had pushed the Fermi level back.", "The charge 0 is stable by only 0.22 eV, which is within this method's error, so it may not be stable at all. Only the nearest neighbours are listed, so longer bonds may be left out. HSE06 often makes so wide a gap too narrow, by a few tenths of an eV or, in the widest, by over 2 eV, so levels may lie further from one edge or both than is given, and one just inside the true gap may be missed. The edges' error also passes into the formation energies of charged states, and of those with a shallow or localised carrier."]}, "run_times": {"this_property": ["Our DFT code, r²SCAN single point (24 atoms, 18 k-points): 18 s on 4 vCPUs (AMD EPYC).", "Our DFT code, HSE06 single point with band energies (24 atoms, 12 k-points, bands at 3 k-points): 92 s on 16 vCPUs (AMD EPYC).", "Our DFT code, r²SCAN single point with band energies (24 atoms, 36 k-points, bands at 4 k-points): 26 s on 4 vCPUs (AMD EPYC).", "Our DFT code, r²SCAN DFPT Γ-point phonons, permittivity and Born charges with their ground state (24 atoms, 18 k-points, further k-points of its own for the field's response): 72 s on 16 vCPUs (AMD EPYC).", "Our DFT code, r²SCAN DFPT Γ-point phonons with their ground state (24 atoms, 72 k-points): 2.1 min on 16 vCPUs (AMD EPYC).", "pydefect, finite-size charge corrections, 17 runs: 3 to 5 s each on 4 vCPUs (AMD EPYC), summing to 61 s.", "Its runs, timed or not, include those on the perfect crystal, and any on an element, but not those behind its hull of competing phases."]}}